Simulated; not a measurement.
{"formula": "FrSb2Se4", "space_group": "P-1", "property": "Mössbauer parameters", "of": {"nucleus": "121Sb"}, "method": {"name": "r²SCAN+rVV10", "program": "dft", "known_error": "In our tests its isomer shifts missed 16 measured ones by 0.5 mm/s on average, and its quadrupole couplings missed 83 measured ones of various elements, three of them Sb's, by 10% in the median."}, "notes": ["The parameters are for atoms at rest. Velocities are for the γ ray of 37.13 keV. The coupling is eQVzz, for the ground level's tabulated quadrupole moment Q of −543 mb (Stone, IAEA, INDC(NDS)-0833, 2021). A site's number counts its element's sites in the structure's order.", "The isomer shift is against InSb, from the density at the nucleus by a straight line that is fitted to the measured shifts of 16 sites. In our tests that line put InSb itself at +0.47 mm/s, and not at zero. How well it ranks similar crystals hasn't been tested.", "Spin–orbit coupling is left out, which can move the gradients at and beside Sb. In our tests it moved some heavy elements' by next to nothing, and Bi's in Bi₂Se₃ by over half.", "The remaining notes are on the crystal's structure and ground state.", "Nearly all the compounds of Fr from which the hull is built are copies of like elements' compounds, so a missing competing phase is likelier than usual.", "The gap in r²SCAN+rVV10 is typically 20 to 30% too narrow, by our tests."], "structure": {"cell": {"a": 6.622, "b": 7.078, "c": 9.955, "alpha": 80.25, "beta": 87, "gamma": 74.89}, "sites": [["Fr", "2i", 0.1694, 0.1734, 0.0612], ["Sb", "2i", 0.1591, 0.1875, 0.5366], ["Sb", "2i", 0.4271, 0.5998, 0.6665], ["Se", "2i", 0.086, 0.4823, 0.7074], ["Se", "2i", 0.2125, 0.8463, 0.3976], ["Se", "2i", 0.3267, 0.9331, 0.758], ["Se", "2i", 0.4014, 0.5863, 0.0853]], "relaxed_in": "r²SCAN+rVV10", "starting_structure": "a guess, made by putting other elements into another crystal's structure, with its cell estimated from like compounds, by learned potentials and a fit to DFT's volumes"}, "values": {"sites": {"Sb1": {"isomer_shift_mm_per_s": -5.31, "quadrupole_coupling_mm_per_s": 9.06, "Vzz_1e21_V_per_m2": -20.7, "asymmetry": 0.16, "Vzz_axis": "at 22° to its shortest bond (to Se)"}, "Sb2": {"isomer_shift_mm_per_s": -4.54, "quadrupole_coupling_mm_per_s": 8.82, "Vzz_1e21_V_per_m2": -20.1, "asymmetry": 0.63, "Vzz_axis": "at 59° to its shortest bond (to Se)"}}, "mean_isomer_shift_mm_per_s": -4.93}, "ground_state": {"method": "r²SCAN+rVV10", "program": "dft", "energy_above_hull_meV_per_atom": 0, "magnetic_order": "none"}, "notes_on_the_results": {"notes": ["By Löwdin's projections, Sb1's valence shell holds 1.86 s and 2.53 p electrons, of which the p orbital along the axis of Vzz holds 0.95 electrons, and the two across it 0.79 each on average; Sb2's valence shell holds 1.83 s and 2.60 p electrons, of which the p orbital along the axis of Vzz holds 1.00 electrons, and the two across it 0.80 each on average. These counts move charge from anions to cations, so they compare only between sites with like neighbours, and to about 0.03 electron. In our tests such counts followed large changes of a gradient, but not always those of about 10%. In a few test crystals an s electron was worth about −19 mm/s of shift, and a p electron +1."]}, "run_times": {"this_property": ["r²SCAN+rVV10 single point with electric field gradients (14 atoms, 100 k-points): 44 s on 16 vCPUs (Intel Xeon).", "r²SCAN+rVV10 single point (14 atoms, 100 k-points): 20 s on 16 vCPUs (AMD EPYC).", "Together these used 17 vCPU-minutes."]}}